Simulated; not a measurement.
{"formula": "Bi4MnFe3O12", "space_group": "P1", "property": "band gap and magnetic moments under pressure", "method": {"name": "r²SCAN+U (U = 1.7 eV on Mn and 2.5 eV on Fe), from cells of slightly less and more volume with the shape and atoms relaxed, at 0 K", "program": "dft", "known_error": "In our tests of r²SCAN on nine mostly stiff crystals without moments, the gap's dE/d ln V was on average 1.0 eV from the measured one and its dE/dP 7 meV per GPa, though a soft crystal's error per GPa can be many times that, and those tests say nothing of a magnet's slopes."}, "notes": ["The slopes leave out spin–orbit coupling, which can change them.", "The remaining notes are on the crystal's structure and ground state.", "In our tests on oxides, the gap in r²SCAN with a U missed measured ones by 0.5 eV on average, and was about as often too wide as too narrow.", "r²SCAN+U can choose the wrong magnetic order, or give one to a crystal that really has none."], "values": {"gap_slope_with_pressure_meV_per_GPa": -24.2, "gap_slope_with_log_volume_eV": 2.39, "least_direct_gap_slope_with_log_volume_eV": null, "log_moment_slope_with_log_volume": 0.2, "hydrostatic_bulk_modulus_GPa": 98.7}, "structure": {"cell": {"a": 5.581, "b": 5.659, "c": 9.569, "alpha": 88.4, "beta": 73.52, "gamma": 60.9}, "sites": [["Bi", "1a", 0, 0, 0], ["Bi", "1a", -0.0013, 0.5124, 0.5019], ["Bi", "1a", 0.493, 0.2612, 0.7545], ["Bi", "1a", 0.5125, 0.7364, 0.2539], ["Mn", "1a", 0.8534, 0.0782, 0.3575], ["Fe", "1a", 0.3383, 0.323, 0.1134], ["Fe", "1a", 0.3346, 0.8403, 0.6125], ["Fe", "1a", 0.8312, 0.5876, 0.8629], ["O", "1a", 0.1218, 0.1301, 0.1957], ["O", "1a", 0.1501, -0.006, 0.4564], ["O", "1a", 0.1334, 0.6456, 0.7004], ["O", "1a", 0.1419, 0.1674, 0.7569], ["O", "1a", 0.144, 0.4839, 0.9661], ["O", "1a", 0.1613, 0.6285, 0.2645], ["O", "1a", 0.635, 0.4996, 0.4475], ["O", "1a", 0.6292, 0.6253, 0.7205], ["O", "1a", 0.6328, 0.9674, 0.9528], ["O", "1a", 0.6514, 0.0895, 0.2212], ["O", "1a", 0.6609, 0.9516, 0.5115], ["O", "1a", 0.6519, 0.4238, 0.0093]], "relaxed_in": "r²SCAN+U (U = 1.7 eV on Mn and 2.5 eV on Fe)", "starting_structure": "a calculated one from the Materials Project"}, "ground_state": {"method": "r²SCAN+U", "program": "dft", "energy_above_hull_meV_per_atom": 17, "band_gap_eV": 1.45, "band_gap_with_spin_orbit_eV": 1.43, "magnetic_order": "ferrimagnetic"}, "notes_on_the_results": {"notes": ["With 2% less and more volume (steps of 0.02 in ln V), and the shape and atoms relaxed, in the same magnetic order, the pressure changes by +2.18 and −1.77 GPa, which is a bulk modulus of 98.7 GPa. Each 1% of volume changes a by 0.28%, b by 0.33% and c by 0.14%, and the angles too.", "The r²SCAN+U gap changes by −48 meV when squeezed and by +48 meV when stretched, so dE/d ln V is 2.39 eV and dE/dP is −24.2 meV per GPa.", "The least direct gap is given no slope, since the cell folds the bands of a smaller one.", "The integral of the spin density's size, which is 0.88 μB per atom, changes by −0.39% when squeezed and by +0.40% when stretched, so d ln m/d ln V is 0.20. The net moment doesn't change."]}, "run_times": {"this_property": ["r²SCAN+U relaxation in a fixed cell, 11 runs (20 atoms, 168 k-points, spin-polarised): from 55 s (1 step) to 4.5 min (7 steps) on 16 vCPUs (AMD EPYC), summing to 34 min.", "r²SCAN+U single point with band energies, 3 runs (20 atoms, 168 k-points, bands at 99 k-points, spin-polarised): 70 s to 1.7 min each on 16 vCPUs (AMD EPYC), summing to 4.2 min.", "Together these used 10 vCPU-hours."]}}